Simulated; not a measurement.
{"formula": "CsGaHP3O10", "space_group": "Pca2_1", "property": "band gap", "method": {"name": "HSE06, without phonons or spin–orbit coupling, but for the values that name the coupling", "program": "dft"}, "values": {"band_gap_eV": 7.01, "gap_type": "direct", "valence_top_at": "Γ", "conduction_bottom_at": "Γ", "least_direct_gap_eV": 7.01, "band_gap_with_spin_orbit_eV": 7.01}, "structure": {"cell": {"a": 11.796, "b": 4.976, "c": 15.749}, "sites": [["Cs", "4a", 0.1205, 0.0278, 0], ["Ga", "4a", 0.1847, 0.0007, 0.2656], ["H", "4a", 0.1352, 0.4874, 0.5091], ["P", "4a", 0.0663, 0.7589, 0.7603], ["P", "4a", 0.0983, 0.5063, 0.3736], ["P", "4a", 0.2384, 0.5, 0.6514], ["O", "4a", 0.0216, 0.5477, 0.8285], ["O", "4a", 0.0308, 0.0827, 0.2259], ["O", "4a", 0.0662, 0.4495, 0.4677], ["O", "4a", 0.1123, 0.5778, 0.6864], ["O", "4a", 0.1245, 0.801, 0.3636], ["O", "4a", 0.1603, 0.9105, 0.803], ["O", "4a", 0.1768, 0.6821, 0.1947], ["O", "4a", 0.1872, 0.3156, 0.3408], ["O", "4a", 0.2325, 0.5454, 0.5567], ["O", "4a", 0.2459, 0.2042, 0.1711]], "relaxed_in": "r²SCAN", "starting_structure": "a calculated one from the Materials Project"}, "ground_state": {"method": "r²SCAN", "program": "dft", "energy_above_hull_meV_per_atom": 0, "band_gap_eV": 5.87, "magnetic_order": "none"}, "notes_on_the_results": {"notes": ["Spin–orbit coupling doesn't change the gap in r²SCAN on this structure, and so is taken not to change HSE06's."], "on_the_method": {"known_error": "In our tests on 19 crystals other than halides to which it gave over 6 eV, HSE06 missed the measured gap, mostly an edge of absorption, by 0.65 eV on average, and was usually too narrow."}}, "run_times": {"this_property": ["HSE06 single point with band energies (64 atoms, 6 k-points, bands at 6 k-points): 53 s on 32 vCPUs (Intel Xeon).", "r²SCAN+SOC single point with band energies (64 atoms, 12 k-points, with a search for the band edges over many further k-points): 5.3 min on 16 vCPUs (AMD EPYC).", "Together these used 1.9 vCPU-hours.", "Of these, the runs added for a study of the band edges with spin–orbit coupling (methods run: r²SCAN+SOC) used 85 vCPU-minutes.", "A calculation may also rest on runs that weren't added for it."]}}